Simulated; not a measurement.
{"formula": "MgHf4Pd15", "space_group": "P4/mmm", "property": "optical response and colour of a metal", "method": {"name": "r²SCAN", "program": "dft", "known_error": "In our tests on 21 metals, its reflectance near 633 nm missed the measured one by 4 percentage points in the median, but by 19 to 28 in copper, TiN and AuAl₂, and in an earlier test by 38 in VN."}, "notes": ["The spectrum is that of independent particles, without local fields or spin–orbit coupling. The free electrons' damping isn't calculated, but taken as 0.1 eV. The transitions between bands are smeared by 0.1 eV, and their lifetimes, which would smooth peaks and dips, are left out.", "A reflectance is a flat surface's at normal incidence, and the colour is that of its mirror reflection in daylight. They and ε are means over polarisations. The film is free-standing and has that mean ε, and the sunlight is AM1.5G. The sphere is far smaller than the wavelength, and a value for a range is a mean over photon energy.", "The lowest plasmon is taken as the first energy at which ε₁ rises through zero with an ε₂ under 2, or under 5 if that zero is sharp. The strongest peak of energy loss can lie far higher. Over 8 eV ε₁ often grazes zero, so the plasmon can be many eV wide, and another zero could have counted. Its energy hasn't been tested against measurement."], "structure": {"cell": {"a": 3.975, "c": 19.858}, "sites": [["Mg", "1a", 0, 0, 0], ["Hf", "2g", 0, 0, 0.1946], ["Hf", "2g", 0, 0, 0.3988], ["Pd", "1c", 0.5, 0.5, 0], ["Pd", "2e", 0, 0.5, 0.5], ["Pd", "2h", 0.5, 0.5, 0.2012], ["Pd", "2h", 0.5, 0.5, 0.4004], ["Pd", "4i", 0, 0.5, 0.1008], ["Pd", "4i", 0, 0.5, 0.3005]], "relaxed_in": "r²SCAN", "starting_structure": "a guess, made by putting other elements into another crystal's structure, and relaxing or resizing it with learned potentials"}, "values": {"unscreened_plasma_energy_of_free_electrons_eV": 3.35, "least_unscreened_plasma_energy_over_polarisations_eV": 2.96, "polarisation_of_plasmon_and_onset": "across c", "lowest_plasmon_eV": 9.61, "interband_onset_eV": null, "reflectance_percent": {"450 nm": 64, "550 nm": 60, "633 nm": 57, "650 nm": 56}, "permittivity_at_633_nm": {"ε1": 27, "ε2": 31}, "interband_ε2": {"0.5 eV": 24, "0.75 eV": 11, "1 eV": 7.1, "1.25 eV": 9.5, "1.5 eV": 13, "2 eV": 32, "3 eV": 21, "5 eV": 7.9}, "colour_CIELAB": {"L*": 82, "a*": -2, "b*": -3, "C*": 4}, "sunlight_absorbed_by_an_opaque_piece_percent": 47, "daylight_through_a_10_nm_film_percent": 10, "width_of_hyperbolic_range_eV": 0.0, "absorption_of_a_small_sphere_in_water_um2_per_um3": {"400 to 700 nm": 7.6, "700 to 1350 nm": 2.1}, "mean_interband_ε2_from_800_to_2500_nm": 12}, "ground_state": {"method": "r²SCAN", "program": "dft", "energy_above_hull_meV_per_atom": 0, "magnetic_order": "none"}, "notes_on_the_results": {"notes": ["The free electrons' plasma energy is 3.35 eV (3.5 across c and 3.0 along c). The plasmon is given for light polarised across c, where the crystal conducts best. That polarisation's ε₁ first rises through zero at 0.79 eV, but with an ε₂ of 11 that is too damped to count as a plasmon. The lowest zero that is sharp, or has little loss, is the plasmon at 9.61 eV.", "Up to 8 eV, the mean ε₂ of the transitions between bands has local peaks of 40 at 2.4 eV and 17 at 4.0 eV. For light polarised across c, the ε₂ of the transitions between bands is already over 1 at 0.3 eV, the lowest energy that is looked at, so no onset is given. A clear window, in which it stays under 1 just above the plasmon, is looked for only where the plasmon lies under 5 eV.", "Between 0.5 and 5 eV, a small sphere of it in water absorbs with its most prominent peak at 0.79 eV, where its cross-section for each volume is 6.2 μm² per μm³ and ε is 0.31 + 11i for the polarisation that absorbs most. By 5 eV that cross-section has risen further, to 66. The sphere's plasmon needs ε₁ near −3.5 and a small ε₂.", "From 3.71 eV to 3.80 eV, ε₁ is negative for one polarisation and positive for another. But to count as hyperbolic it has to be larger in size than ε₂ in both, and no such range is 0.05 eV wide. Within that stretch it comes nearest at 3.76 eV, where ε is 0.11 + 15i across c and −0.54 + 15i along c."]}, "run_times": {"this_property": ["r²SCAN single point with independent-particle optics (20 atoms, 256 k-points, 128-point k-mesh for the optics, 383 bands, k·p interpolation between the k-points): 6.8 min on 4 vCPUs (Intel Xeon)."]}}